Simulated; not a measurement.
{"formula": "CaLa5Pt6", "space_group": "Immm", "property": "orbital make-up of the electronic states", "method": {"name": "r²SCAN, with Löwdin's projections of the states", "program": "our DFT code", "known_error": "In our tests on 61 crystals, our DFT code and VASP agreed within 0.05 eV on a centre and 1 point on a share nine times in ten, but another choice of orbitals often changes a share by 10 to 60% of itself, and typically moves a centre by 0.1 eV, or by 0.3 for an early metal's d and 0.7 for a metal's p."}, "notes": ["Our DFT code projects the states on free atoms' orbitals, made orthogonal by Löwdin's method, and our own script averages over energy, so counts and shares are approximate.", "A shell's centre is the mean energy of the middle 80% of its filled states, over all its element's atoms, and its marks are the means around their 10% and 90% points. Its count includes its share of the bonds, so a formally empty shell has one too.", "Energies are from the Fermi level, and states are counted down to −12 eV, or −17 for La 5d. A shell may have gaps between its marks, so its centre is a mean and needn't be a level. Weight in a distant band can pull a mark far out, and the centre too.", "Densities of states are of both spins, and are converged to about 5%, except beside narrow peaks and in dips. Those at the Fermi level are averaged over about 0.1 eV, so beside a steep edge they take in its tail.", "The rest of the states lies in shells that aren't named, such as most elements' outer s, or in no orbital, as between the atoms. Most metals' empty p shells aren't projected on, so their neighbours' counts and shares take in part of that weight.", "The empty d shell of Ca is projected on for the shares, and not for the counts.", "The d shells of Ca and La are wide enough to take in part of the neighbours' states, so their weight in the filled states and at the Fermi level can be too high.", "The f shell of La is empty in the free atom, so its count is mixed in from other states, and its weight in the filled states and at the Fermi level depends much on the projection.", "These states are calculated without spin–orbit coupling, which would split Pt 5d."], "structure": {"cell": {"a": 5.153, "b": 7.261, "c": 15.355}, "sites": [["Ca", "2a", 0, 0, 0], ["La", "2d", 0.5, 0, 0.5], ["La", "4i", 0, 0, 0.33], ["La", "4j", 0.5, 0, 0.1564], ["Pt", "4h", 0, 0.2319, 0.5], ["Pt", "8l", 0, 0.2563, 0.1715]], "relaxed_in": "r²SCAN", "starting_structure": "a calculated one from the Alexandria database"}, "values": {"filled_shells": {"La 5d": {"electrons_per_atom": 2.2, "centre_eV": -3.07, "lower_mark_eV": -4.7, "upper_mark_eV": -0.4}, "La 4f": {"electrons_per_atom": 0.2, "centre_eV": -2.67, "lower_mark_eV": -4.0, "upper_mark_eV": -0.4}, "Pt 5d": {"electrons_per_atom": 9.0, "centre_eV": -3.28, "lower_mark_eV": -4.2, "upper_mark_eV": -2.2}}, "states_at_the_fermi_level_per_eV_per_atom": 0.53, "mean_states_per_eV_per_atom_in_ranges_from_the_fermi_level": {"−1.5 to 0 eV": 0.28, "−0.3 to 0 eV": 0.5, "0 to 0.3 eV": 0.59, "0 to 1.5 eV": 0.87}, "shares_at_the_fermi_level_percent": {"La 5d": 48, "Pt 5d": 16, "La 4f": 6, "Ca 3d": 3, "the rest": 26}, "states_at_the_fermi_level_per_eV_per_atom_of_its_element": {"Ca 3d": 0.22, "La 5d": 0.61, "La 4f": 0.078, "Pt 5d": 0.17}}, "ground_state": {"method": "r²SCAN", "program": "our DFT code", "energy_above_hull_meV_per_atom": 90, "magnetic_order": "none"}, "notes_on_the_results": {"notes": ["Within 1.5 eV of the Fermi level the density of states, per eV and atom and averaged over about 0.1 eV, is highest (1.37) at the upper end of that range. Within 1.5 eV of the Fermi level it is lowest (0.068) at −1.45 eV."]}, "run_times": {"this_property": ["Our DFT code, r²SCAN single point with density of states, 2 runs (12 atoms, 7×7×7 k-mesh, 14×14×14 k-mesh for the density of states): 69 to 72 s each on 16 vCPUs (AMD EPYC).", "Of these, the runs added for the analysis of the shells (methods run: r²SCAN) used 18 vCPU-minutes.", "Of these, the runs added for the analysis of the Fermi level (methods run: r²SCAN) used 19 vCPU-minutes.", "A calculation may also rest on runs that weren't added for it."]}}